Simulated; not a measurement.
{"formula": "K4PbPu3O12", "space_group": "Im-3m", "property": "effective masses", "method": {"name": "r²SCAN without spin–orbit coupling or phonons, as the bare bands' conductivity masses, averaged over each edge's carriers at 300 K", "program": "The DFT code and BoltzTraP2 26.3.1", "known_error": "We have no test on magnets or on bands as narrow as its electrons', whose masses depend strongly on the functional, and whose real carriers often hop as small polarons."}, "notes": ["The distance to the next band is the least at one k-point, among the states within 0.1 eV of the edge.", "A density-of-states mass is that of one band with both spins which would hold as many carriers.", "The moments are held in their order, which a real crystal may have lost at 300 K. Another order, even of nearly the same energy, can halve or double a heavy mass.", "The calculated cell is nearly 4 copies of a smaller one. That folds the bands, so the next band can be the same one, brought from another wavevector.", "In reality an actinide's 5f bands are much changed by spin–orbit coupling and by correlation, which are left out, so the figures for any edge that is made of them are only a rough guide.", "The remaining notes are on the crystal's structure and ground state.", "A partly filled 5f shell has several states in r²SCAN, and a calculation can end in one that is up to 0.1 eV per atom above the lowest, with another gap and another ranking of the magnetic orders.", "r²SCAN puts the filled 5f levels of plutonium too high and the empty ones too low, so the real gap may be much wider than r²SCAN's, as it was by 1.5 to 2 eV in our tests of three dioxides.", "The ground state's two gaps alone don't show whether spin–orbit coupling has inverted the bands.", "With spin–orbit coupling a gap in r²SCAN is usually too narrow, unless the bands are inverted, so it needn't be nearer the real one than the gap without.", "r²SCAN can choose the wrong magnetic order, or give one to a crystal that really has none."], "caution": "Some of these results are doubtful; see the notes after them.", "values": {"electron_mass_mₑ": 3.4, "electron_density_of_states_mass_mₑ": 6.2, "effective_density_of_conduction_states_at_300_K_per_cm3": 3.9e+20, "distance_to_the_next_conduction_band_of_its_spin_eV": 0.0, "distance_to_the_conduction_bottom_of_the_other_spin_eV": 1.11, "hole_mass_mₑ": 1.4, "hole_density_of_states_mass_mₑ": 1.2, "effective_density_of_valence_states_at_300_K_per_cm3": 3.5e+19, "distance_to_the_next_valence_band_of_its_spin_eV": 0.25, "distance_to_the_valence_top_of_the_other_spin_eV": 0.65}, "structure": {"cell": {"a": 8.621}, "sites": [["K", "8c", 0.25, 0.25, 0.25], ["Pb", "2a", 0, 0, 0], ["Pu", "6b", 0, 0.5, 0.5], ["O", "12d", 0.25, 0, 0.5], ["O", "12e", 0.2797, 0, 0]], "relaxed_in": "r²SCAN", "starting_structure": "a calculated one from the Alexandria database"}, "ground_state": {"method": "r²SCAN", "program": "dft", "energy_above_hull_meV_per_atom": 24, "magnetic_order": "ferromagnetic"}, "notes_on_the_results": {"notes": ["Spin–orbit coupling, which is left out, takes much of r²SCAN's gap, so the real masses may be far from these, and even several times lighter.", "Three bands of one spin meet at the conduction bottom, to within 5 meV.", "The gap of these bands, 0.37 eV, is well under HSE06's, 2.00, so their edges may be other states than the real ones, or have other shapes.", "The remaining notes are on the crystal's structure and ground state.", "The ground state's moments on plutonium are the spins alone, without the orbital moments that spin–orbit coupling brings. The real moments on plutonium, and their order, may be quite different, or they may vanish."]}, "run_times": {"this_property": ["r²SCAN single point with band energies, 6 runs (20 atoms, 256 k-points, spin-polarised): from 19 s (bands at 16 k-points) to 2.3 min (bands at 320 k-points) on 16 vCPUs (Intel Xeon), summing to 7.0 min.", "BoltzTraP2, band interpolation and Boltzmann transport (20 atoms, 9 bands, 278 irreducible k-points): 5 s on 4 vCPUs (Intel Xeon).", "Together these used 1.9 vCPU-hours."]}}